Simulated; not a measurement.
{"formula": "Pt2As", "space_group": "P6_3/mmc", "property": "plasma frequency and Fermi velocity", "method": {"name": "r²SCAN", "program": "The DFT code and BoltzTraP2 26.3.1", "known_error": "In our tests on 28 metals, its plasma frequencies missed the measured ones by 13% in the median and were mostly too high, most of all in the magnets Fe and FeSn, at 1.7 and 2.6 times the measured."}, "notes": ["BoltzTraP2 interpolated the bands from 390 irreducible k-points. The sums over the Fermi surface are at 300 K, without spin–orbit coupling. The plasma frequency is Drude's, unscreened. All electrons are taken to have one mean free path λ, which isn't calculated. Correlations that make electrons heavier are left out."], "structure": {"cell": {"a": 3.608, "c": 9.078}, "sites": [["Pt", "4f", "1/3", "2/3", 0.0978], ["As", "2b", 0, 0, 0.25]], "relaxed_in": "r²SCAN", "starting_structure": "a calculated one from the Alexandria database"}, "values": {"plasma_frequency_eV": 5.11, "rms_fermi_velocity_1e5_m_per_s": 7.41, "resistivity_times_mean_free_path_1e-16_ohm_m2": 14.8, "lowest_plasma_frequency_eV": 5.09, "highest_plasma_frequency_eV": 5.11, "resistivity_times_mean_free_path_along_best_axis_1e-16_ohm_m2": 14.3, "resistivity_times_mean_free_path_along_worst_axis_1e-16_ohm_m2": 16.0}, "ground_state": {"method": "r²SCAN", "program": "dft", "energy_above_hull_meV_per_atom": 29, "magnetic_order": "none"}, "notes_on_the_results": {"notes": ["The plasma frequency is 5.11 eV in the ab plane and 5.09 along c, with a root mean square of 5.11. On their own k-mesh, these sums have 0.31 states per eV and atom at the Fermi level.", "The resistivity times λ is 14.3 × 10⁻¹⁶ Ω m² in the ab plane and 16.0 along c, with a harmonic mean of 14.8."]}, "run_times": {"this_property": ["r²SCAN single point with band energies, 4 runs (6 atoms, 605 k-points): from 11 s (bands at 63 k-points) to 20 s (bands at 320 k-points) on 4 vCPUs (AMD EPYC), summing to 62 s.", "r²SCAN single point with band energies (6 atoms, 605 k-points, bands at 390 k-points): 9 s on 16 vCPUs (AMD EPYC).", "BoltzTraP2, band interpolation and Boltzmann transport, 3 runs (6 atoms, 4 bands): from 9 s (63 irreducible k-points) to 11 s (185 irreducible k-points) on 4 vCPUs (Intel Xeon), summing to 30 s.", "Together these used 8.5 vCPU-minutes."]}}